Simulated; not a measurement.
{"formula": "Y2O2Se", "space_group": "P6_3/mmc", "property": "spin–orbit splittings at the band edges", "method": {"name": "r²SCAN with spin–orbit coupling", "program": "dft", "known_error": "In our tests on 11 semiconductors with no atom heavier than tellurium, r²SCAN's split-off energies were typically 5% under the measured ones (in Carrier and Wei, arXiv:cond-mat/0403409), while its gaps are usually too narrow, and its spin splittings have had only one test against measurement (Sakano et al., arXiv:1205.3005)."}, "notes": ["The bands, and so the gap, were made self-consistent with spin–orbit coupling, with no atom moved.", "The crystal has an inversion, which with time reversal keeps every level twofold, so no band's spins are split.", "The remaining notes are on the crystal's structure and ground state.", "The gap in r²SCAN is typically 20 to 30% too narrow, by our tests."], "structure": {"cell": {"a": 3.826, "c": 13.682}, "sites": [["Y", "4f", "1/3", "2/3", 0.1039], ["O", "4f", "1/3", "2/3", 0.5629], ["Se", "2b", 0, 0, 0.25]], "relaxed_in": "r²SCAN", "starting_structure": "a calculated one from the Alexandria database"}, "values": {"r²SCAN_gap_without_the_coupling_eV": 2.48, "r²SCAN_gap_with_the_coupling_eV": 2.34, "valence_top_at": "Γ", "conduction_bottom_at": "K", "valence_spin_splitting_meV": 0, "valence_spin_splitting_coefficient_α_eV_Å": 0, "conduction_spin_splitting_meV": 0, "conduction_spin_splitting_coefficient_α_eV_Å": 0}, "ground_state": {"method": "r²SCAN", "program": "dft", "energy_above_hull_meV_per_atom": 0, "magnetic_order": "none"}, "notes_on_the_results": {"notes": ["Without the coupling, neither edge is a threefold level that lies clear of the other bands, so no split-off energy is given."]}, "run_times": {"this_property": ["r²SCAN+SOC single point with band energies (10 atoms, 72 k-points, with a search for the band edges over many further k-points): 8 s on 16 vCPUs (AMD EPYC)."]}}